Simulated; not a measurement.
{"formula": "SrGe2O5", "space_group": "Cmce", "property": "effective masses", "method": {"name": "r²SCAN without spin–orbit coupling or phonons, as the bare bands' conductivity masses, averaged over each edge's carriers at 300 K", "program": "The DFT code and BoltzTraP2 26.3.1", "known_error": "In our tests against HSE06 with spin–orbit coupling, r²SCAN's mean masses were 8% off for the electrons of 12 semiconductors and 13% off for the holes of nine, which were mostly too light."}, "notes": ["A carrier's mass is the harmonic mean over directions.", "The distance to the next band is the least at one k-point, among the states within 0.1 eV of the edge.", "The remaining notes are on the crystal's structure and ground state.", "The gap in r²SCAN is typically 20 to 30% too narrow, by our tests."], "structure": {"cell": {"a": 5.463, "b": 9.726, "c": 13.768}, "sites": [["Sr", "8f", 0, 0.162, 0.0833], ["Ge", "8f", 0, 0.0052, 0.6365], ["Ge", "8f", 0, 0.1735, 0.8214], ["O", "8e", 0.25, 0.2501, 0.25], ["O", "8f", 0, 0.0046, 0.7623], ["O", "8f", 0, 0.1672, 0.4059], ["O", "16g", 0.2419, 0.0935, 0.9126]], "relaxed_in": "r²SCAN", "starting_structure": "a calculated one from the Open Quantum Materials Database"}, "values": {"electron_mass_mₑ": 0.32, "electron_masses_by_direction_mₑ": {"along b": 0.27, "along a": 0.29, "along c": 0.43}, "electron_density_of_states_mass_mₑ": 0.32, "effective_density_of_conduction_states_at_300_K_per_cm3": 4.5e+18, "conduction_bottom_at": "Γ", "distance_to_the_next_conduction_band_eV": 0.73, "hole_mass_mₑ": 2.2, "hole_masses_by_direction_mₑ": {"along a": 0.85, "along b": 7.4, "along c": 20}, "hole_density_of_states_mass_mₑ": 3.8, "effective_density_of_valence_states_at_300_K_per_cm3": 1.8e+20, "valence_top_at": "Γ", "distance_to_the_next_valence_band_eV": 0.0}, "ground_state": {"method": "r²SCAN", "program": "dft", "energy_above_hull_meV_per_atom": 19, "magnetic_order": "none"}, "notes_on_the_results": {"notes": ["The remaining notes are on the crystal's structure and ground state.", "Another structure of this formula, one built by analogy in space group P-1, lies 9 meV per atom below the crystal."]}, "run_times": {"this_property": ["r²SCAN single point with band energies, 6 runs (32 atoms, 30 k-points): from 15 s (bands at 42 k-points) to 66 s (bands at 320 k-points) on 16 vCPUs (AMD EPYC), summing to 3.5 min.", "BoltzTraP2, band interpolation and Boltzmann transport (32 atoms, 10 bands, 344 irreducible k-points): 19 s on 4 vCPUs (AMD EPYC).", "Together these used 58 vCPU-minutes."]}}